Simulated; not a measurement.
{"formula": "EuTiO3", "space_group": "Pm-3m", "property": "relaxed structure and ground state", "method": {"name": "RPBE", "program": "dft", "in_general": "The crystal is relaxed with density functional theory in a plane-wave PAW code, using RPBE, a GGA functional, with spin. DFT starts from a learned potential's guess (PET-MAD or PET-OMat) where that lies near the starting structure, and from the starting structure too where the guess goes far. A few collinear magnetic orders are tried wherever a moment survives, and the relaxation keeps the starting symmetry unless such an order lowers it. All this is at 0 K, for perfectly ordered crystals, without zero-point energy, spin–orbit coupling, a Hubbard U or long-range dispersion forces.", "caveats": ["The ground state's runs didn't search the filling of the open d or f shell, so a state of lower energy, perhaps with a gap, may have been missed."]}, "notes": ["Eu's 4f electrons are in the valence. Functionals often place such levels poorly, and we haven't tested RPBE on them."], "caution": "Some of these results are doubtful; see the notes after them.", "values": {"volume_Å3_per_atom": 12.44, "density_g_per_cm3": 6.61, "formation_energy_eV_per_atom": -2.936, "band_gap_eV": 0.0, "magnetic_order": "antiferromagnetic", "net_spin_moment_μB_per_formula_unit": 0.0, "largest_atomic_spin_moment_μB": 6.66}, "structure": {"cell": {"a": 3.963}, "sites": [["Eu", "1a", 0, 0, 0], ["Ti", "1b", 0.5, 0.5, 0.5], ["O", "3c", 0, 0.5, 0.5]], "relaxed_in": "RPBE", "starting_structure": "a measured one from the Crystallography Open Database", "before_relaxation": {"space_group": "Pm-3m", "cell": {"a": 3.905}, "sites": [["Eu", "1a", 0, 0, 0], ["Ti", "1b", 0.5, 0.5, 0.5], ["O", "3c", 0, 0.5, 0.5]]}}, "measured": ["Measured at an unlisted temperature: a = 3.905 Å (Brous et al., Acta Crystallographica 6, 67, 1953; COD 2310755). The relaxed volume is 4.5% larger."], "notes_on_the_results": {"notes": ["Relaxed EuTiO₃: space group Pm-3m, 5 atoms in the primitive cell, 12.44 Å³ per atom, 6.61 g/cm³", "Neighbours: Eu has 12 O at 2.80 Å [EuO₁₂ cuboctahedron]. Ti has 6 O at 1.98 Å [TiO₆ octahedron]. O has 2 Ti at 1.98 Å (180° apart) and 4 Eu at 2.80 Å. The shortest Eu–Ti distance is 3.43 Å, Eu–Eu 3.96 Å and Ti–Ti 3.96 Å.", "Formation energy: −2.936 eV per atom, from hcp Eu (space group P6_3/mmc, ferromagnetic in RPBE; RPBE puts this form 24 meV per atom lower than bcc Eu), hcp Ti (space group P6_3/mmc) and O₂ molecules.", "Magnetism: undecided, since the lowest states are too close to rank with confidence. One has a net moment of 6.9 μB per formula unit, and the results here are for another, which is antiferromagnetic, with no net moment. Spins are opposed in all of the Eu–Eu pairs at 3.96 Å and in none at 5.60 Å. The spins form alternating (111) layers, 2.3 Å apart. The pairs that O bridges at over 140° are Eu–O–Eu at 5.60 Å (180°), all parallel. The moments within atomic spheres, whose radii are about 0.4 of each atom's shortest bond and so grow with it, are Eu ±6.66 μB.", "This is the lowest state found from 16 collinear starts. On the structure relaxed from parallel spins, rougher runs with fewer k-points give the states these energies in meV per Eu, by the share of Eu–Eu pairs that are opposed: this order (all at 3.96 Å and none at 5.60 Å), −2.0; parallel, 0; 1/3 at 3.96 Å and 2/3 at 5.60 Å, +5.5; 2/3 at 3.96 Å and 2/3 at 5.60 Å, +6.7. With the full k-points, and relaxed only where that promised a gain, this state lies 3.7 meV per Eu below parallel spins. This order promised next to none, so its structure is the one to which the parallel start relaxed.", "Band gap (RPBE): none, or under 0.05 eV, as the valence and conduction bands touch or nearly do. The density of states at the Fermi level, averaged over about 0.1 eV, is 0.55 per eV per atom."]}, "run_times": {"this_calculation": ["RPBE single point, 28 runs (spin-polarised): from 3 s (5 atoms, 128 k-points) to 14 s (20 atoms, 108 k-points, light settings) on 4 vCPUs, summing to 2.6 min.", "RPBE relaxation (5 atoms, 686 k-points, spin-polarised, 6 steps): 7 s on 4 vCPUs (Intel Xeon).", "RPBE single point with band energies (10 atoms, 9×9×9 k-mesh, bands at 72 k-points, spin-polarised): 15 s on 4 vCPUs (Intel Xeon).", "Together these used 12 vCPU-minutes."]}}